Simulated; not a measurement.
{"title": "The residual resistivity of NiSi (MnP type) with O between the sites, 6.2 for each 100 of all its sites", "composition, at.%": {"Ni": 47.1, "Si": 47.1, "O": 5.9}, "the perfect crystal": "NiSi (MnP type), Pnma (62)", "series": ["The residual resistivity of NiSi (MnP type) with O between the sites", "The residual resistivity of NiSi (MnP type) with defects, about 6 for each 100 of all the crystal's sites", "The residual resistivity of conductors with O between the sites, about 6 for each 100 of all the crystal's sites"], "method": "The Kubo–Greenwood formula, summed by our own script on the levels and velocities of plane-wave PAW DFT in VASP 6.6.1, in r²SCAN, PBEsol and LDA, all on structures that PBEsol relaxed at 520 eV on 2×2×2 k-points. Each method has one self-consistent run on each cell, on 8 other inequivalent k-points, at 400 eV, with a Gaussian smearing of 0.1 eV and the PBE PAW datasets O, Si and Ni. These cells have no spin, since PBEsol, begun with parallel moments, had kept none over 0.15 μB by the end of its relaxation, though its iterations can lose weak ones. A periodic cell conducts perfectly by itself, so each one's conductivity, as a mean over directions, was summed with an added scattering rate η of 0.1 to 0.5 eV (a Lorentzian's half width), and fitted to 1/(ρ + aη) + cη. The result is the cells' mean ρ, and the extrapolation is our own. The atoms are at rest, so it leaves out phonons, as well as grain boundaries, surfaces, spin–orbit coupling and localisation beyond the cell.", "structures found by": "Three supercells of different shapes each had 96 Ni and 96 Si sites. In each, 12 O atoms were put at random, but at least 2.45 Å apart, on images of one place. That place is the lowest that the learned potential PET-MAD found for a lone one, by relaxing it from 8 holes and points between neighbours. Each cell was shaken and relaxed on PET-MAD, and PBEsol then relaxed its atoms and its cell. The disorder is frozen in, and wasn't annealed. We didn't calculate whether the crystal would hold so much, or would hold it in this form, so a real film may instead have other defects, clusters or a second phase.", "our tests": "We compared about 680 of our results with about 3 defects for each 100 sites, in PBEsol, with the dilute limit by another method and program, which they needn't match exactly. In hosts with ample carriers, about 530 defects with no spin gave a median of 0.99 times that limit, with four fifths between 0.78 and 1.22 times, and all between 0.3 and 2.5. Another 70 weak scatterers, whose limit is under 5 µΩ·cm, gave 0.8 to 2.3 times, and 34 that were run with spin 0.2 to 1.9. In semimetals and other hosts with few carriers, 46 gave 0.1 to 3.3 times. That leaves out the cases that we call unresolved and ten whose guests lay in another place, and no larger amount was compared. The functionals share these errors, so their spread is no bound on them.", "lab check": "This method narrowly passed its lab check on crystals. r²SCAN (or PBEsol, for three with moments) was off by a factor of 1.32 on average, where our limit for passing is 1.35, against the measured residual resistivities of 21 crystals with 2 to 26% of vacancies or solutes. It gave 0.6 to 1.3 times the measured value, but 3.5 times for one nitride whose perfect crystal is unstable. It put in the right order all ten pairs that differ only in amount, and whose measured values differ by over 20%. None had interstitials or exchanged atoms, and none was of NiAl, TiN, Ru, Mo, Rh or Ir.", "doubts": ["Some of these results are doubtful; see the notes after them."], "results": {"r²SCAN": {"the same from each cell alone, µΩ·cm": [109, 118, 118], "the same from η of 0.2 to 0.6 eV, µΩ·cm": 122, "the same for the perfect crystal, which should give zero, µΩ·cm": 0.9, "states at the Fermi level, per eV and atom": 0.29, "the perfect crystal's states there": 0.26}, "PBEsol": {"the same from each cell alone, µΩ·cm": [112, 117], "the same from η of 0.2 to 0.6 eV, µΩ·cm": 119, "the same for the perfect crystal, which should give zero, µΩ·cm": 0.9, "states at the Fermi level, per eV and atom": 0.31, "the perfect crystal's states there": 0.27}, "LDA": {"the same from each cell alone, µΩ·cm": [111, 112], "the same from η of 0.2 to 0.6 eV, µΩ·cm": 118, "the same for the perfect crystal, which should give zero, µΩ·cm": 0.9, "states at the Fermi level, per eV and atom": 0.31, "the perfect crystal's states there": 0.27}}, "the methods' range, as % of their mean": 2, "the resistivity over the number of defects for each 100 of all the sites, µΩ·cm": {"r²SCAN": 18, "PBEsol": 18, "LDA": 18}, "each element's rough share of the states at the Fermi level within the atoms' spheres, in r²SCAN, %": {"Ni": 81, "Si": 17, "O": 2}, "the relaxed cells, in PBEsol": {"density, g/cm³": 5.89, "the perfect crystal's density, g/cm³": 6.09, "swelling over the perfect crystal with as many sites, % by volume (unsure by 0.5 points or more)": 5.7, "a guest's mean number of host atoms within 1.25 times its distance from the second nearest": {"Si": 1.8, "Ni": 2.9}, "the largest principal strain of any cell against the perfect crystal, at equal volumes, % (unsure by up to 2 points)": 5.3, "rms move of the atoms from their sites, Å": 0.21, "shortest and typical distance from an atom of the first element to the nearest of the second, Å": {"O–O": [2.59, 3.75], "O–Ni": [1.93, 2.0], "O–Si": [1.65, 1.69], "Ni–Ni": [2.36, 2.57], "Ni–Si": [2.14, 2.25], "Si–Si": [2.41, 2.65]}}, "the first cell": {"vectors, Å": [[-0.012, 6.932, -11.309], [-10.226, -6.956, -5.679], [-10.211, 6.954, 5.656]], "atoms, Å": [["O", -4.69, 6.14, -2.39], ["O", -14.93, 9.5, -7.95], ["O", -14.85, 2.55, -8.06], ["O", -10.61, 7.9, 2.31], ["O", -15.08, 6.22, -2.07], ["O", -10.61, 4.25, -8.86], ["O", -13.21, 7.91, -5.23], ["O", -18.13, 7.83, -10.56], ["O", -7.44, 2.6, -0.78], ["O", -2.18, 2.66, -6.02], ["O", -10.64, 0.91, -8.97], ["O", -10.39, 4.46, -3.56], ["Si", -14.4, 0.82, -5.07], ["Si", -13.69, 2.5, -2.32], ["Si", -11.09, 2.51, -0.5], ["Si", -11.89, 0.78, -3.28], ["Si", -14.44, 0.83, 0.39], ["Si", -13.26, 9.48, -8.04], ["Si", -11.16, 9.58, -6.23], ["Si", -11.82, 7.7, -9.17], ["Si", -14.51, 4.29, -10.96], ["Si", -13.83, 6.05, -8.11], ["Si", -11.0, 6.1, -6.15], ["Si", -12.25, 4.34, -9.09], ["Si", -14.35, 4.3, -5.16], ["Si", -13.38, 6.06, -2.25], ["Si", -11.14, 6.08, -0.54], ["Si", -12.09, 4.24, -3.41], ["Si", -14.35, 4.29, 0.42], ["Si", -3.46, -0.95, -2.34], ["Si", -11.14, 12.97, -6.14], ["Si", -11.85, 4.39, 2.22], ["Si", -14.87, 7.75, -5.09], ["Si", -3.53, 2.69, -8.07], ["Si", -10.73, 9.64, -0.51], ["Si", -11.85, 7.94, -3.26], ["Si", -9.3, -2.56, -5.18], ["Si", -8.6, -0.98, -2.47], ["Si", -5.99, 6.04, -11.69], ["Si", -6.62, -2.49, -3.27], ["Si", -9.21, 0.85, -11.03], ["Si", -8.52, 2.58, -7.83], ["Si", -6.17, 2.7, -5.95], ["Si", -6.76, 0.96, -8.92], ["Si", -9.14, 0.73, -5.09], ["Si", -8.58, 2.47, -2.16], ["Si", -5.75, 2.54, -0.51], ["Si", -6.68, 0.73, -3.3], ["Si", -9.29, 0.79, 0.5], ["Si", -8.65, 9.57, -7.99], ["Si", -6.07, 9.52, -6.32], ["Si", -6.79, 7.75, -9.03], ["Si", -9.3, 4.36, -10.99], ["Si", -8.64, 6.09, -7.95], ["Si", -6.12, 6.13, -6.29], ["Si", -6.79, 4.34, -8.9], ["Si", -9.23, 4.27, -4.92], ["Si", -8.6, 6.27, -2.43], ["Si", -6.08, 6.12, -0.32], ["Si", -6.77, 4.46, -3.34], ["Si", -9.25, 4.35, 0.54], ["Si", -8.62, 6.03, 3.35], ["Si", -16.29, 5.97, -11.95], ["Si", -6.78, 4.33, 2.31], ["Si", -9.27, 7.95, -5.31], ["Si", -8.6, 9.56, -2.46], ["Si", -16.29, 2.63, -6.03], ["Si", -6.85, 7.89, -3.44], ["Si", -9.25, 7.8, 0.46], ["Si", -18.79, 2.67, -2.25], ["Si", -16.32, 2.58, -0.6], ["Si", -16.96, 0.86, -3.38], ["Si", -9.36, 11.26, -5.26], ["Si", -18.74, 6.0, -8.08], ["Si", -16.4, 6.0, -6.17], ["Si", -16.86, 4.24, -9.03], ["Si", -4.22, 0.95, -5.07], ["Si", -3.56, 2.66, -2.12], ["Si", -11.11, -4.3, -6.12], ["Si", -2.08, 0.91, -3.3], ["Si", -4.17, 0.8, 0.55], ["Si", -13.72, 2.56, -13.7], ["Si", -11.18, 2.58, -12.01], ["Si", -11.88, 0.83, -14.69], ["Si", -4.17, 4.33, -10.76], ["Si", -3.51, 6.08, -8.01], ["Si", -11.14, -0.89, -11.9], ["Si", -1.64, 4.38, -8.93], ["Si", -4.36, 4.44, -5.13], ["Si", -13.26, -0.94, -7.93], ["Si", -11.08, -0.9, -6.08], ["Si", -11.76, -2.59, -8.96], ["Si", -14.42, -2.59, -5.07], ["Si", -13.72, -0.89, -2.34], ["Si", -11.19, 6.0, -11.86], ["Si", -11.92, -2.61, -3.36], ["Si", -14.38, 0.83, -11.05], ["Si", -13.23, 2.61, -7.71], ["Si", -11.07, 2.5, -5.97], ["Si", -12.29, 0.89, -9.17], ["Si", -9.61, -6.07, -4.98], ["Si", -8.59, 2.69, -13.67], ["Si", -6.16, 2.62, -11.76], ["Si", -16.97, 7.74, -9.16], ["Si", -9.18, -2.54, -10.9], ["Si", -8.58, -0.91, -7.98], ["Si", -5.93, -0.89, -6.2], ["Si", -17.03, 4.26, -3.32], ["Ni", -15.3, 0.82, -1.8], ["Ni", -12.84, 2.49, -4.57], ["Ni", -10.19, 2.2, -3.84], ["Ni", -12.73, 0.82, -1.09], ["Ni", -15.41, 7.63, -7.32], ["Ni", -12.8, 2.57, 1.01], ["Ni", -10.28, 2.58, 1.71], ["Ni", -12.61, 7.57, -7.06], ["Ni", -15.35, 4.41, -7.3], ["Ni", -12.92, 6.03, -10.38], ["Ni", -10.25, 6.08, -9.69], ["Ni", -12.69, 4.55, -6.7], ["Ni", -15.26, 4.1, -1.76], ["Ni", -12.85, 6.05, -4.45], ["Ni", -10.28, 6.52, -4.02], ["Ni", -12.63, 4.24, -1.14], ["Ni", -5.06, 4.43, -12.9], ["Ni", -12.85, 6.11, 0.99], ["Ni", -10.25, 5.99, 1.63], ["Ni", -12.71, 11.27, -6.73], ["Ni", -5.11, 1.3, -7.21], ["Ni", -12.76, 9.74, -4.49], ["Ni", -10.28, 9.56, -3.97], ["Ni", -12.72, 7.81, -1.14], ["Ni", -10.22, 4.34, -13.16], ["Ni", -7.62, -0.94, -4.63], ["Ni", -5.09, -0.92, -3.99], ["Ni", -7.57, 4.37, -12.41], ["Ni", -10.01, 0.85, -7.14], ["Ni", -7.77, 2.67, -10.13], ["Ni", -5.27, 2.64, -9.56], ["Ni", -7.53, 0.76, -6.72], ["Ni", -10.16, 0.77, -1.71], ["Ni", -7.74, 2.58, -4.32], ["Ni", -5.29, 2.66, -3.75], ["Ni", -7.65, 0.44, -1.13], ["Ni", -10.16, 7.83, -7.49], ["Ni", -7.8, 2.58, 1.24], ["Ni", -5.19, 2.57, 1.71], ["Ni", -7.63, 7.85, -6.82], ["Ni", -10.07, 4.21, -6.97], ["Ni", -7.74, 5.98, -10.18], ["Ni", -5.18, 6.02, -9.51], ["Ni", -7.63, 4.39, -6.68], ["Ni", -10.06, 4.24, -1.55], ["Ni", -7.81, 6.12, -4.64], ["Ni", -5.33, 6.28, -4.21], ["Ni", -7.63, 4.74, -1.21], ["Ni", -10.21, 11.3, -7.48], ["Ni", -7.76, 6.11, 1.15], ["Ni", -15.41, -0.89, -3.84], ["Ni", -7.64, 11.24, -6.79], ["Ni", -10.14, 7.83, -1.73], ["Ni", -7.74, 9.62, -4.68], ["Ni", -15.46, 2.46, -9.91], ["Ni", -7.62, 7.92, -1.16], ["Ni", -20.31, 0.88, -1.46], ["Ni", -17.96, 2.55, -4.54], ["Ni", -15.37, 2.61, -3.89], ["Ni", -17.79, 0.83, -1.3], ["Ni", -10.1, 11.34, -1.82], ["Ni", -17.9, 5.69, -10.26], ["Ni", -15.44, 6.04, -9.7], ["Ni", -17.82, 4.2, -6.84], ["Ni", -5.01, 0.77, -1.72], ["Ni", -2.86, 2.81, -4.21], ["Ni", -10.15, -4.13, -9.66], ["Ni", -2.49, 0.84, -1.03], ["Ni", -5.08, 7.8, -7.55], ["Ni", -12.84, -4.38, -4.59], ["Ni", -10.31, -4.25, -3.88], ["Ni", -12.69, 0.84, -12.5], ["Ni", -5.13, 4.29, -7.35], ["Ni", -2.6, 6.06, -10.23], ["Ni", -10.29, -0.98, -15.23], ["Ni", -2.61, 4.47, -6.82], ["Ni", -5.09, 4.34, -1.55], ["Ni", -12.84, -1.0, -10.31], ["Ni", -10.18, -0.94, -9.75], ["Ni", -12.7, -2.64, -6.6], ["Ni", -15.3, 4.28, -13.19], ["Ni", -12.84, -0.89, -4.57], ["Ni", -10.3, -0.9, -3.88], ["Ni", -12.78, 4.31, -12.46], ["Ni", -15.42, 0.88, -7.09], ["Ni", -12.9, 2.62, -10.45], ["Ni", -10.18, 2.58, -9.97], ["Ni", -12.62, 0.79, -6.61], ["Ni", -10.14, 0.82, -13.21], ["Ni", -7.66, -3.97, -4.49], ["Ni", -15.44, 2.53, 1.46], ["Ni", -7.62, 0.88, -12.63], ["Ni", -10.14, -2.59, -7.39], ["Ni", -7.73, -0.77, -10.16], ["Ni", -15.51, 5.87, -4.05], ["Ni", -7.56, -2.55, -6.74]]}, "notes_on_the_results": {"doubts": ["A cell changed its shape by 5%, which a film's surroundings might not allow.", "A relaxation stopped early, with forces of up to 0.12 eV/Å and pressures of up to 0.5 GPa."]}, "run_times": ["relaxations with the learned potential PET-MAD, and not DFT, 5 runs (57 to 204 atoms): 35 to 1,753 s each on 4 vCPUs (AMD EPYC).", "PBEsol test for moments, in VASP, 4 runs (192 to 204 atoms): 892 to 2,618 s each on 32 vCPUs (AMD EPYC).", "PBEsol relaxation, in VASP, 12 runs (192 to 204 atoms): 2,912 to 7,901 s each on 32 vCPUs (AMD EPYC, Intel Xeon).", "r²SCAN single point with optical matrix elements, in VASP, 6 runs (192 to 204 atoms): 1,373 to 3,224 s each on 32 vCPUs (AMD EPYC, Intel Xeon).", "PBEsol single point with optical matrix elements, in VASP, 6 runs (192 to 204 atoms): 1,057 to 2,036 s each on 32 vCPUs (AMD EPYC, Intel Xeon).", "LDA single point with optical matrix elements, in VASP, 6 runs (192 to 204 atoms): 983 to 2,621 s each on 32 vCPUs (AMD EPYC, Intel Xeon)."]}